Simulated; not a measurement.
{"formula": "Ca2CuPo4O10Cl2", "space_group": "P-1", "property": "magnetic ground state among collinear orders", "method": {"name": "r²SCAN+U (U = 3 eV on Cu)", "program": "dft", "known_error": "It can choose the wrong order, or give one to a crystal that really has none, and on three antiferromagnets of divalent Cu in our tests, r²SCAN with a U made the strongest coupling 1.3 to 1.9 times the measured one."}, "notes": ["The moments are spins alone, and a site's is that within a sphere whose radius is about 0.4 of its atom's shortest bond.", "A label such as O1 counts that element's sites, in the structure's order.", "The values with spin–orbit coupling rest on a further run, with no atom moved and the spins started along c. All the others leave it out.", "Nearly all the compounds of Po from which the hull is built are copies of like elements' compounds, so a missing competing phase is likelier than usual.", "In our tests on ten oxides and oxychlorides of divalent Cu, the gap in r²SCAN with a U missed measured ones by 0.4 eV on average, and was from 1.0 too narrow to 0.4 too wide."], "caution": "Some of these results are doubtful; see the notes after them.", "structure": {"cell": {"a": 5.449, "b": 7.457, "c": 8.908, "alpha": 70.82, "beta": 77.97, "gamma": 78.63}, "sites": [["Ca", "2i", 0.1865, 0.0931, 0.595], ["Cu", "1a", 0, 0, 0], ["Po", "2i", 0.3712, 0.5894, 0.6516], ["Po", "2i", 0.3912, 0.1793, 0.1002], ["Cl", "2i", 0.1512, 0.5882, 0.1275], ["O", "2i", 0.0868, 0.0461, 0.1815], ["O", "2i", 0.1567, 0.806, 0.5311], ["O", "2i", 0.3236, 0.3933, 0.5279], ["O", "2i", 0.3413, 0.0589, 0.8814], ["O", "2i", 0.4634, 0.1672, 0.3229]], "relaxed_in": "r²SCAN+U (U = 3 eV on Cu)", "starting_structure": "a guess, made by putting other elements into another crystal's structure, with its cell estimated from like compounds, by learned potentials and a fit to DFT's volumes"}, "values": {"magnetic_order": "antiferromagnetic", "kind_of_order_is_decided_in_this_method": true, "net_moment_μB_per_formula_unit": 0.0, "site_moments_μB": {"Cu": [0.69, -0.69], "O1": [0.06, -0.06], "O4": [0.07, -0.07]}, "with_spin_orbit": {"sizes_of_spin_moments_μB": {"Cu": 0.68}}, "without_it_on_the_same_k_points": {"sizes_of_spin_moments_μB": {"Cu": 0.69}}, "list_of_orders": [{"order": "the ground state's order (spins opposed in all of the Cu–Cu pairs at 5.45 Å, none at 7.46 Å and all at 8.91 Å)", "energy_meV_per_magnetic_atom": -1.1}, {"order": "spins opposed in all of the Cu–Cu pairs at 5.45 Å, none at 7.46 Å and none at 8.91 Å", "energy_meV_per_magnetic_atom": -1.1}, {"order": "spins opposed in all of the Cu–Cu pairs at 5.45 Å, all at 7.46 Å and all at 8.91 Å", "energy_meV_per_magnetic_atom": -1.1}, {"order": "spins opposed in all of the Cu–Cu pairs at 5.45 Å, all at 7.46 Å and none at 8.91 Å", "energy_meV_per_magnetic_atom": -1.1}, {"order": "parallel spins", "energy_meV_per_magnetic_atom": 0}]}, "ground_state": {"method": "r²SCAN+U", "program": "dft", "energy_above_hull_meV_per_atom": 0}, "notes_on_the_results": {"notes": ["By their coarse meshes of k-points, the list's energies can be several meV off.", "Spins are opposed in all of the Cu–Cu pairs at 5.45 Å and in none at 7.46 Å. The spins form alternating (101) layers, 4.8 Å apart.", "This is the lowest state found from nine collinear starts. The list's distances and energies, per Cu, are from rougher runs with fewer k-points, on the structure relaxed from parallel spins. With the full k-points, and relaxed only where that promised a gain, this state lies 1.1 meV per Cu below parallel spins. Relaxing this order promised next to no gain, so its structure is the one to which the parallel start relaxed. The list leaves out further states, from −0.1 up.", "The electrons with a U may settle in several states, and this is the lowest that a search found in this cell."]}}